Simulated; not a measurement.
{"formula": "CaWO4", "space_group": "I4_1/a", "property": "point defect", "of": {"defect": "Cl on O's site"}, "method": {"name": "r²SCAN supercell at one k-point, searched from several starting structures in PBEsol, relaxed in VASP, given its energies by single points in our DFT code, corrected for its size, and set against HSE06's band edges", "program": "VASP 6.6.1 for the supercells' structures, with our DFT code for their energies, our DFT code for the band edges and the permittivity, and pydefect 0.10.1 for the correction", "known_error": "Twenty donors' levels were 0.15 eV from measured ones on average, but the seven deeper than 0.1 eV were 0.4 off and the worst 1.4; formation energies were 0.5 eV off for Schottky and Frenkel pairs, nearly all in halides, and a like calculation of neutral oxygen vacancies was 0.8 eV off. All those tests but the oxygen vacancies' had VASP's energies for the supercells, and not our DFT code's. The cells weren't relaxed again in our DFT code, which would usually change the energies only slightly. A capture's relaxation and emission peak are more sensitive to that."}, "notes": ["Charges from +1 to −1 were calculated, in a supercell of 60 atoms whose images lie 10.0 Å apart. There, at one mean-value k-point, away from Γ, VASP relaxed nine defect structures with PBEsol, and then, with r²SCAN, the best at each charge that the defect held. A relaxation stops, often at its first step in the second functional, once it is predicted to gain under 4 meV more in the first or 8 meV in the second, and that gain is counted. One that runs out of steps may have up to 50 meV left. The size correction (after Kumagai and Oba) uses a static permittivity of 9.3 to 10.9 by axis. Of two sites it is on the one that is lowest at a charge of +1, by 0.00 eV in PBEsol. Its other charges were started only there, and on another site its levels may differ.", "Only the nearest neighbours are listed, so longer bonds may be left out. In such a compound of W, HSE06's gap may be too wide as well as too narrow, and the levels' depths err with it. The edges' error also passes into the formation energies of charged states, and of those with a shallow or localised carrier.", "The remaining notes are on the crystal's structure and ground state.", "In a wide-gap oxide of Ti, V, Nb, Ta, Mo or W, the gap in r²SCAN is typically 0 to 15% below the measured edge of absorption, by our tests."], "caution": "Some of these results are doubtful; see the notes after them.", "structure": {"origin_choice": 2, "cell": {"a": 5.243, "c": 11.341}, "sites": [["Ca", "4a", 0, 0.25, 0.125], ["W", "4b", 0, 0.25, 0.625], ["O", "16f", 0.1535, 0.0087, 0.711]], "relaxed_in": "r²SCAN", "starting_structure": "a calculated one from the Materials Project"}, "values": {"host_band_gap_eV": 5.68, "stable_charges": [1, 0], "further_charges_may_be_stable": true, "transition_levels": [{"charges": "+1/0", "above_valence_band_eV": 3.88, "below_conduction_band_eV": 1.81}], "formation_energy_with_fermi_level_at_valence_band_top_eV": {"+1": -1.51, "0": 2.37}, "formation_energy_with_fermi_level_in_mid_gap_eV": 1.34, "growth_for_these_energies": {"favours_the_defect": "most", "chemical_potentials_from_elements_at_0_K_eV": {"Cl": -1.76, "O": -3.12}, "in_equilibrium_with": ["solid CaCl₂ from the Materials Project", "solid WO₂ from the Materials Project"]}, "unpaired_electrons": {"+1": 0, "0": 1}, "capture_of_a_carrier": {"charge_before": 0, "captures": "hole", "zero_phonon_line_eV": 3.87, "relaxation_energy_eV": null, "mean_phonon_energy_meV": null, "huang_rhys_factor": null, "classical_barrier_to_nonradiative_capture_eV": null, "emission_peak_if_radiative_eV": null, "emission_width_at_300_K_eV": null}}, "ground_state": {"method": "r²SCAN", "program": "our DFT code", "energy_above_hull_meV_per_atom": 0, "magnetic_order": "none"}, "notes_on_the_results": {"notes": ["Aligned by the mean electrostatic potential, HSE06's valence-band top lies 0.70 eV below r²SCAN's, and its conduction-band bottom 0.45 eV above r²SCAN's, whose gap is 4.53 eV with the supercell's settings. These values leave out spin–orbit coupling, which narrows the ground state's gap by 0.04 eV. Unless it is said below, a deep level stays put while those edges move, so its depth changes by that edge's shift.", "The formation energies and levels are from single points in our DFT code with r²SCAN, at the same k-point, on the structures that VASP relaxed: the perfect cell's and the defect's at charges of +1, 0 and −1. The elements' energies are our DFT code's too, as the chemical potentials are. The structures, the spins, the orbitals that decide which states count and the relaxation that follows a capture are VASP's. So are r²SCAN's own gap and band edges above, and the energy by which the perfect crystal traps a carrier, which therefore compares only roughly with the energies here.", "It isn't clear whether one of its orbitals shifts with a band edge from r²SCAN to HSE06, which leaves its acceptor level (between 5.14 and 5.69 eV above the valence-band top) unsettled.", "At a charge of +1, it has 1 W at 2.32 Å, 2 Ca at 2.70 Å and 1 O at 2.82 Å, where O had 1 W at 1.79 Å, 2 Ca at 2.44 to 2.47 Å and 1 O at 2.77 Å. At a charge of 0, with one unpaired electron and 80% of the atoms' spin on one W, it has 1 W at 2.34 Å, 2 Ca at 2.68 Å and 1 O at 2.83 Å, where O had 1 W at 1.79 Å, 2 Ca at 2.44 to 2.47 Å and 1 O at 2.77 Å.", "At a charge of 0 the defect can capture a hole from the valence-band top, which frees 3.87 eV. The energy that the atoms then give to phonons is too sensitive to the small forces that were left on the initial structure, so it isn't given, and nor is what follows from it. Any error in HSE06's gap passes into these energies. The hole is taken from its band's edge, though by this method it first traps itself in this crystal, by 0.46 eV, which would lower the zero-phonon line by as much.", "These numbers aren't settled, and are only for information. With the Fermi level at the valence-band top, the formation energy came out at 8.41 eV at a charge of −1.", "Cl₂ and O₂ are taken as no richer than at 1000 K and 1 bar, and all else is at 0 K. With the Fermi level less than 1.51 eV above the valence-band top its energy is below zero, so it would form until it had pushed the Fermi level back.", "The remaining notes are on the crystal's structure and ground state.", "The crystal's relaxation began in space group C2/c with 12 atoms in the primitive cell, and ended within 0.03 Å of the higher symmetry of space group I4_1/a.", "An estimate puts this formula's other structure higher. It rests on a stored DFT result in our DFT code's r²SCAN+rVV10, shifted by a fit to the scale of our DFT code's r²SCAN. Only the shift depends on a structure that a learned potential relaxed."]}, "run_times": {"this_property": ["Our DFT code, r²SCAN single point, 6 runs: from 8 s (12 atoms, 60 k-points) to 37 s (60 atoms, 1 k-point, spin-polarised) on 4 vCPUs, summing to 1.8 min.", "Our DFT code, HSE06 single point with band energies (12 atoms, 32 k-points, bands at 2 k-points): 32 s on 16 vCPUs (AMD EPYC).", "Our DFT code, r²SCAN single point with band energies (12 atoms, 128 k-points, bands at 4 k-points): 10 s on 4 vCPUs (AMD EPYC).", "Our DFT code, r²SCAN DFPT Γ-point phonons, permittivity and Born charges with their ground state (12 atoms, 60 k-points, 60-point k-mesh for the density and further k-points of its own for the field's response): 18 s on 16 vCPUs (AMD EPYC).", "pydefect, finite-size charge corrections, 10 runs: 1 to 3 s each on 4 vCPUs (AMD EPYC), summing to 25 s.", "Its runs, timed or not, include those on the perfect crystal, and any on an element, but not those behind its hull of competing phases."]}}